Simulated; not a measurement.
{"formula": "ZrSi2", "space_group": "Pnma", "property": "phonon spectrum", "method": {"name": "harmonic phonons by finite displacements in r²SCAN", "program": "The DFT code for the forces and phonopy 4.13 for the interpolation, with our own scripts for the force constants and sums", "known_error": "In our tests on crystals that r²SCAN makes metals without moments, the entropy at 298 K was typically 2% from the measured one and at worst 13% too low (13 crystals), the highest optical frequency at Γ, without any longitudinal shift, typically 4% and at worst 14% (14), and the zone's boundary wasn't tested."}, "notes": ["The force constants are from frozen waves at 9 distinct wavevectors, on a superlattice that is at least 14 Å across.", "The electrons are smeared by 0.15 eV, which weakens any anomaly that comes from the Fermi surface.", "The sums over the modes are given whether or not the crystal survives to each temperature, and leave out anharmonicity, thermal expansion and the electrons' part.", "The k-points can move a metal's low modes far: in our tests a denser mesh raised one by half in one metal, and made a large imaginary one real in another.", "An instability that the Fermi surface causes between the calculated wavevectors could be missed, as could a weak one to a uniform strain.", "The Debye temperature is that of a Debye spectrum with the same mean frequency, and can lie far from the usual one, which rests on the sound waves.", "The dispersion's lines are in the reciprocal axes of the conventional cell, and run from Γ up to the wave that doubles the primitive cell. A point with * is interpolated, which is least sure for the lowest branches, and can make a real mode imaginary.", "Wavevectors q are in the reciprocal axes of the conventional cell."], "values": {"has_imaginary_modes": false, "highest_frequency_cm-1": 401, "optical_frequencies_at_gamma_cm-1": [110, 127, 148, 155, 171, 181, 183, 201, 205, 211, 212, 229, 232, 241, 243, 265, 267, 273, 282, 292, 294, 324, 325, 331, 333, 337, 343, 345, 356, 364, 376, 377, 380], "frequencies_at_zone_boundary_cm-1": {"q = (0, 0, 1/2)": [64, 64, 90, 90, 128, 128, 169, 169, 172, 172, 187, 187, 220, 220, 235, 235, 242, 242, 261, 261, 279, 279, 300, 300, 326, 326, 335, 335, 343, 343, 352, 352, 370, 370, 379, 379], "q = (1/2, 0, 0)": [88, 88, 123, 123, 132, 132, 151, 151, 177, 177, 177, 177, 218, 218, 218, 218, 249, 249, 265, 265, 280, 280, 293, 293, 317, 317, 329, 329, 342, 342, 348, 348, 372, 372, 383, 383], "q = (1/2, 0, 1/2)": [127, 127, 129, 129, 142, 142, 144, 144, 150, 150, 179, 179, 194, 194, 234, 234, 248, 248, 259, 259, 284, 284, 298, 298, 317, 317, 337, 337, 340, 340, 348, 348, 374, 374, 381, 381], "q = (1/2, 1/2, 1/2)": [131, 131, 131, 131, 173, 173, 173, 173, 200, 200, 200, 200, 216, 216, 216, 216, 238, 238, 238, 238, 279, 279, 279, 279, 332, 332, 332, 332, 365, 365, 365, 365, 398, 398, 398, 398], "q = (1/2, 1/2, 0)": [134, 134, 134, 134, 174, 174, 174, 174, 191, 191, 191, 191, 215, 215, 215, 215, 239, 239, 239, 239, 279, 279, 279, 279, 331, 331, 331, 331, 364, 364, 364, 364, 396, 396, 396, 396], "q = (0, 1/2, 0)": [151, 151, 168, 168, 175, 175, 179, 179, 191, 191, 195, 195, 212, 212, 218, 218, 220, 220, 223, 223, 277, 277, 282, 282, 321, 321, 332, 332, 362, 362, 373, 373, 389, 389, 390, 390], "q = (0, 1/2, 1/2)": [153, 153, 163, 163, 166, 166, 175, 175, 201, 201, 204, 204, 207, 207, 219, 219, 219, 219, 230, 230, 276, 276, 282, 282, 323, 323, 332, 332, 363, 363, 371, 371, 388, 388, 395, 395]}, "dispersion_cm-1": {"(ζ, 0, 0)": {"ζ = 0": [0, 0, 0, 110, 127, 148, 155, 171, 181, 183, 201, 205, 211, 212, 229, 232, 241, 243, 265, 267, 273, 282, 292, 294, 324, 325, 331, 333, 337, 343, 345, 356, 364, 376, 377, 380], "ζ = 1/4*": [47, 65, 81, 119, 119, 144, 162, 164, 172, 179, 191, 197, 210, 216, 220, 234, 239, 248, 266, 266, 276, 282, 293, 294, 320, 321, 329, 335, 338, 343, 344, 354, 368, 374, 379, 382], "ζ = 1/2": [88, 88, 123, 123, 132, 132, 151, 151, 177, 177, 177, 177, 218, 218, 218, 218, 249, 249, 265, 265, 280, 280, 293, 293, 317, 317, 329, 329, 342, 342, 348, 348, 372, 372, 383, 383]}, "(0, ζ, 0)": {"ζ = 0": [0, 0, 0, 110, 127, 148, 155, 171, 181, 183, 201, 205, 211, 212, 229, 232, 241, 243, 265, 267, 273, 282, 292, 294, 324, 325, 331, 333, 337, 343, 345, 356, 364, 376, 377, 380], "ζ = 1/4*": [108, 112, 134, 147, 152, 155, 161, 163, 175, 176, 191, 202, 204, 214, 217, 219, 242, 246, 256, 267, 275, 279, 290, 291, 324, 324, 329, 332, 336, 343, 352, 360, 380, 386, 388, 388], "ζ = 1/2": [151, 151, 168, 168, 175, 175, 179, 179, 191, 191, 195, 195, 212, 212, 218, 218, 220, 220, 223, 223, 277, 277, 282, 282, 321, 321, 332, 332, 362, 362, 373, 373, 389, 389, 390, 390]}, "(0, 0, ζ)": {"ζ = 0": [0, 0, 0, 110, 127, 148, 155, 171, 181, 183, 201, 205, 211, 212, 229, 232, 241, 243, 265, 267, 273, 282, 292, 294, 324, 325, 331, 333, 337, 343, 345, 356, 364, 376, 377, 380], "ζ = 1/4*": [33, 46, 66, 93, 129, 144, 157, 175, 181, 183, 185, 193, 215, 220, 230, 233, 239, 250, 257, 268, 275, 281, 296, 297, 325, 326, 333, 334, 339, 342, 348, 355, 366, 374, 377, 380], "ζ = 1/2": [64, 64, 90, 90, 128, 128, 169, 169, 172, 172, 187, 187, 220, 220, 235, 235, 242, 242, 261, 261, 279, 279, 300, 300, 326, 326, 335, 335, 343, 343, 352, 352, 370, 370, 379, 379]}}, "density_of_states": {"bin_width_cm-1": 25, "percent_of_modes": [0, 0, 1, 2, 3, 7, 10, 9, 11, 9, 4, 11, 3, 14, 6, 10, 0]}, "mean_frequency_cm-1": 253, "mean_frequency_by_element_cm-1": {"Zr": 185, "Si": 287}, "debye_temperature_of_the_mean_frequency_K": 486, "widest_gap_cm-1": 17, "branch_groups": [{"branches": 24, "range_cm-1": [0, 300], "kinetic_energy_percent": {"Si": 53, "Zr": 47}}, {"branches": 12, "range_cm-1": [317, 401], "kinetic_energy_percent": {"Si": 94}}], "zero_point_energy_meV_per_atom": 47.1, "vibrational_free_energy_meV_per_atom": {"50 K": 47, "100 K": 46, "200 K": 35, "298 K": 15, "600 K": -85, "1000 K": -277}, "vibrational_entropy_J_per_K_mol_atoms": {"50 K": 0.8, "100 K": 4.9, "200 K": 15.1, "298 K": 23.3, "600 K": 39.5, "1000 K": 52.0}, "isochoric_heat_capacity_J_per_K_mol_atoms": {"50 K": 2.6, "100 K": 10.1, "200 K": 18.8, "298 K": 21.8, "600 K": 24.1, "1000 K": 24.6}, "isochoric_specific_heat_at_298_K_J_per_g_K": 0.444, "mean_on_site_force_constant_N_per_m": {"Zr": 204, "Si": 147}, "rms_displacement_along_one_axis_at_298_K_Å": {"Zr": 0.059, "Si": 0.072}, "rms_displacement_along_one_axis_at_0_K_Å": {"Zr": 0.033, "Si": 0.048}, "rms_displacement_by_axis_at_298_K_Å": {"Zr": {"a": 0.064, "b": 0.057, "c": 0.056}, "Si": {"a": 0.076, "b": 0.068, "c": 0.071}}}, "measured": ["Measured on ZrSi2 (Cmcm): Debye temperature 678 K.", "Measured on ZrSi2 (Cmcm): heat capacity 64.4 J/(mol K) (298 K).", "Measured on ZrSi2 (Cmcm): heat capacity 67.8 J/(mol K) (298 K).", "Measured on ZrSi2 (Cmcm): heat capacity 64.71 J/(mol K), or 21.57 J/(K·mol of atoms) (298.15 K)."], "structure": {"cell": {"a": 6.112, "b": 3.624, "c": 9.214}, "sites": [["Zr", "4c", 0.1674, 0.25, 0.129], ["Si", "4c", 0.1279, 0.25, 0.4368], ["Si", "4c", 0.167, 0.25, 0.8243]], "relaxed_in": "r²SCAN", "starting_structure": "a calculated one from the Alexandria database"}, "ground_state": {"method": "r²SCAN", "program": "dft", "energy_above_hull_meV_per_atom": 64, "magnetic_order": "none"}, "notes_on_the_results": {"notes": ["The zone's boundary is listed only where a wave doubles the cell. The softest mode there has 63% of its kinetic energy on Zr and 37% on Si, and moves the atoms mostly along a.", "The remaining notes are on the crystal's structure and ground state.", "The crystal lies 64 meV per atom above another structure of this formula, a measured one (COD 1532424) in space group Cmcm."]}, "run_times": {"this_property": ["r²SCAN single point, 69 runs: from 10 s (12 atoms, 512 k-points) to 2.2 min (48 atoms, 128 k-points) on 16 vCPUs, summing to 56 min.", "phonopy, phonon spectrum and thermal properties from given force constants (12 atoms): 3 s on 4 vCPUs (AMD EPYC).", "phonopy, phonon density of states from given force constants (12 atoms): 3 s on 4 vCPUs (AMD EPYC).", "phonopy, phonon dispersion from given force constants (12 atoms): 3 s on 4 vCPUs (AMD EPYC).", "Together these used 15 vCPU-hours."]}}